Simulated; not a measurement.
{"title": "Selective deposition: Ru(dmbd)(CO)₃ [tricarbonyl(2,3-dimethylbutadiene)ruthenium] on a layer of the inhibitor Si(nPr)(OMe)₃ [trimethoxy(propyl)silane] on bare Ru(0001)", "layer": {"each_molecule_binds_by": "Si(nPr)(OMe)₃ → SiC₆H₁₅O₃* + ½ H₂", "molecules_in_the_full_cell": 3, "molecules_per_nm2": 1.9, "note": "The layer is taken as given here, whether or not it would form and last at a process's temperature."}, "notation": "A star marks what is bound to the surface, and an inhibitor's group is written as its formula in square brackets.", "series": [{"series": "Selective deposition: Ru(dmbd)(CO)₃ [tricarbonyl(2,3-dimethylbutadiene)ruthenium] on a layer of Si(nPr)(OMe)₃ [trimethoxy(propyl)silane] on each surface", "what_changes": "the surface"}, {"series": "Selective deposition: each precursor on a layer of Si(nPr)(OMe)₃ [trimethoxy(propyl)silane] on bare Ru(0001)", "what_changes": "the precursor"}, {"series": "Selective deposition: Ru(dmbd)(CO)₃ [tricarbonyl(2,3-dimethylbutadiene)ruthenium] on a layer of each inhibitor on bare Ru(0001)", "what_changes": "the inhibitor"}], "method": {"slab": "The slab was cut from the bulk crystal, with 4 atomic layers. The lowest 2 are held at the bulk's places. Its pattern was then repeated in a wider cell. Learned potentials proposed the layer's packing. For this record DFT relaxed all but the 50 held atoms of the slab's 175 (Ru₁₀₀Si₃C₁₈H₄₅O₉), in a periodic cell of 13.49 by 13.49 Å at 120° (1.57 nm²) that is 30 Å high. Those atoms and that height are the full layer's.", "dft": "Plane-wave PAW DFT, with a cutoff of 540 eV (around which the plane waves fade out), a 2×2 mesh of k-points shifted from Γ by 0.5 and 0.5 of a step, Gaussian smearing of 0.2 eV and a dipole correction. Each gas is one molecule in a box, at the same cutoff. Structures were converged on r²SCAN+rVV10's own forces, to 0.05 eV/Å, or at worst 0.1, unless a doubt says otherwise, by our optimiser, in which a learned potential only chooses the next point. Each energy is then a single point with a search for lower electronic states, magnetic ones included. The values in optB88-vdW and rev-vdW-DF2 are such single points on r²SCAN+rVV10's structures, and not those methods' own minima or saddles.", "search": "The structures were proposed by the potential PET-MAD (PET-MAD-S 1.6, learned from r²SCAN without spin), with D3(BJ) added. For binding, the whole precursor was dropped on the layer from up to 30 starts, and the lowest were briefly annealed with the layer. A reaction's own start counts as bound too, unless the potential's way in to it has a hump that would hinder it. A lower start behind such a hump is noted, or listed as a reaction if it binds by over 1.8 eV. Each search's energies count from the lowest, in DFT, of a few forms of the layer alone, among them any lower one that it had itself made. These reactions were searched, unless a note says otherwise: the sort that is fastest on the clean face and up to two others, at the roomiest places that the layer leaves, and the likeliest of a few sorts of attack on the inhibitor. For each, the precursor was lowered into the layer from up to 30 starts, held with its bonds half made, and annealed. The lowest structures were climbed to saddles, or scanned along those bonds. Where the top was low, the precursor was also drawn back out by stages, to look for a higher point on its way in. DFT then converged the best path's top and its products, but didn't follow the path between them. A saddle has a negative curvature in DFT along the reacting bonds, and may have soft unstable motions besides. Where none was reached, the top is a structure that springs held, without the springs' energy, which can lie above or below the true saddle. Where the way in has a top too, the values are for the one whose free energy at 500 K is estimated to be higher, and each rate takes whichever is higher by its own method and temperature. A second learned potential also annealed some of the best structures, and its structure is used where DFT found that clearly lower. A lower pose or path, or another reaction altogether, may exist.", "states": "All of these are r²SCAN+rVV10's, unless a key names another method. An atom's number is its place in the cell, and a bonded neighbour is any atom within about 1.3 times the sum of the covalent radii, which at a saddle can be a mere contact. Energies count from the surface before the step, with any arriving gas far away. The dipole is the whole cell's, and is positive where its positive end is on top. The room above a site is the mean distance to the inhibitors' nearest heavy atom from points 1.5, 3 and 4.5 Å above it, each counted up to 6 Å. Positions are those of the precursor and the atoms that hold it, with the vacuum along +z.", "rates": "Rates are by transition-state theory, from each named method's energies on r²SCAN+rVV10's structures, with a value for each temperature. The spread is the range of the methods' logarithms. rev-vdW-DF2 and optB88-vdW are close kin, so their agreement shows little. Gases are ideal, with their translation, rigid rotation, symmetry number and spin. Estimated vibrations come from a rule of ours, which turns a gas's rigid motions into soft vibrations and is fitted to calculated ones, so their prefactors are only typical ones. On 919 calculated states, most of them outside that fit, it misses the free energy's thermal part by 12% on average (about 13-fold in a rate at 280 °C), and by far more with bulky ligands, so it's shifted to match a like calculated state where there is one. For a bulky precursor that is bonded or reacting on an insulator's layer, that shift instead comes from fits of ours to how tightly its structure is held, made on about 4,000 calculated states. With each face left out in turn, they miss those states' thermal part by 5% on average (about threefold in a rate at 250 °C). They're less sure in the most crowded states, and at a top that is no saddle. On a conductor's layer the same fits are used, and are less sure, since they were made on insulators. They're corrected there by half of their mean miss on the clean face, for that precursor or else for others. Every site is taken to cover 0.2 nm², to match the calculated one, to ignore its neighbours and to trap each molecule that strikes it while it's empty. Desorption follows from that by detailed balance. “At once” marks a constant over kT/h, about 10¹³ s⁻¹, where this theory fails and no spread is given. A reaction's rate is how fast an unreacted site is converted for good, if that were its only reaction. A product can fall back until its by-product leaves, or until a further step uses it up, which is assumed to take a second. Only the time that a site spends unreacted is counted, so a rate can exceed that step's. An H atom that splits off an arriving molecule on a metal is assumed not to return. The rate includes the wait for a molecule, so it can't exceed the collisions, and methods that all reach that limit may still differ on the barrier. Tunnelling, other conformers and a weakly bound molecule's free gliding are left out, so the spread isn't the whole error. These are single steps on an ideal face, and not rates of growth."}, "known_errors": ["This method's transition states missed our check against measurements: r²SCAN+rVV10 put 18 of 19, mostly of small molecules on silicon and metals, lower against the gas than experiments do, and was off by 0.38 eV on average (76% of their mean size, or 3.7 decades in a rate at 250 °C), and rev-vdW-DF2 by 0.30 eV (59%). A second check judged r²SCAN+rVV10's mean errors by pass marks that we fixed beforehand. Its measurements are mostly of small molecules, and its desorptions mostly of weakly bound ones, near 200 K. The 55 free-energy barriers to desorption from metals were 22% off, mostly too high, which passes, but is no better than guessing one value for all (rev-vdW-DF2 was 30% off, mostly too low, and misses). Without Au and Ag r²SCAN+rVV10's error is 32%, which would miss. The 31 on bare oxides and graphite were 18% off, which passes (rev-vdW-DF2 was 29% off, and misses). The 20 prefactors of desorption were 1.5 decades off, mostly too high, which only just passes, but is no better than guessing one value for all. The 16 free-energy barriers to a first reaction on metals were 26% off, mostly too low, which misses (rev-vdW-DF2 was 26% off, mostly too low, and misses). The 14 free-energy barriers to a layer's decomposition on metals were 51% off, mostly too high, which misses, and is no better than guessing one value for all (rev-vdW-DF2 was 50% off, and misses). The worst was four times too high, in a perfect layer that left its fragments no free site, and 3 more layers gave no value. The 10 chances that a precursor reacts at a collision were 4.2 decades off, too high in 8, which misses, and is no better than guessing one value for all (rev-vdW-DF2 was 4.0 decades off, too high in 8, and misses). About half of those references are our estimates from the dose that saturates a face, whereas the calculation is for its best site. The 12 chances that H₂ or CH₄ reacts at a collision with a metal were 1.6 decades off, too high in 12, which passes (rev-vdW-DF2 was 1.0 decades off, too high in 10, and passes). The 43 full layers' densities were 27% off, which misses. On metals the outcome was right for 42 of 43 molecules that react on heating, and 18 of 27 that leave whole, which misses. Another 5 of its slowest cases hadn't ended. No rate was checked for a precursor of Mo, Ru or Hf, on a native oxide, or for any precursor on a layer.", "The layer is one packing in a small periodic cell, on an ideal slab, and a missing molecule repeats in every cell. A real layer has a range of gaps, and boundaries and dirt, and can spread aside to make room. A co-reactant can also change it, as by hydrolysing a silane's remaining ligands. So these numbers don't say whether a real film grows. No barrier in a layer has been checked against a measurement.", "Forty cases on layers were searched again, from another seed and with twice the effort. In r²SCAN+rVV10, 76 bound states moved by 0.06 eV on average (5% of the binding), and three were lower by 0.2 to 0.9 eV. 126 reactions' tops moved by 0.15 eV (13% of their mean distance from the gas's level): 12 were lower by 0.2 to 1.3 eV, and 14 higher by 0.2 to 1.0. So the fastest rate at 250 °C moved over a hundredfold on 17 of 75 faces. Both searches share their potentials and their rules for sites, and can miss the same path.", "Outside the rates, energies are electronic ones, extrapolated to no smearing, with no zero-point, thermal or entropy terms and no spin–orbit coupling. They hold for this slab and coverage, and the slab's size wasn't varied for this case.", "These are calculated steps on ideal slabs, and no forecast of whether or where a film grows, even where the methods agree. A rule that we built on such steps called 22 of 50 published cases of selective deposition rightly (44%), where always saying “no selectivity” gets 25."], "on_the_full_layer": {"the_layer_alone": {"room_above_the_roomiest_site_Å": 2.7, "work_function_eV": 2.79, "dipole_e_Å": 2.05}, "binding": {"value": {"quantity": "adsorption energy of the whole precursor, which is negative where it binds", "eV": {"r²SCAN+rVV10": -0.56, "optB88-vdW": -0.67, "rev-vdW-DF2": -0.42}, "agreement": "The slab's 3 methods with dispersion agree on the sign, and span 0.25 eV, or 45% of r²SCAN+rVV10's value."}, "held_by": "no bond or hydrogen bond, going by distances", "shortest_distances_Å": {"its O to an inhibitor's H": 2.42}, "height_of_its_Ru_above_the_undisturbed_layer's_highest_heavy_atom_Å": 1.6, "bader_charge_of_the_bound_molecule_e": -0.02}, "reactions": [{"sort": "scission of its Ru–CO bond", "equation": "Ru(dmbd)(CO)₃ → Ru(dmbd)(CO)₂* + CO*"}, {"sort": "scission of one of its C–H bonds", "equation": "Ru(dmbd)(CO)₃ → C₉H₉O₃Ru* + H*, by C–H scission", "outcome": "DFT converged a saddle.", "doubts": ["Some of these results are doubtful; see the notes after them."], "values": [{"quantity": "energy of the saddle, from the layer and the gas apart", "eV": {"r²SCAN+rVV10": 0.92, "optB88-vdW": 0.91, "rev-vdW-DF2": 1.14}, "agreement": "The slab's 3 methods with dispersion agree on the sign, and span 0.23 eV, or 25% of r²SCAN+rVV10's value."}, {"quantity": "barrier, from the bound precursor to the saddle", "eV": {"r²SCAN+rVV10": 1.48, "optB88-vdW": 1.58, "rev-vdW-DF2": 1.56}, "agreement": "The slab's 3 methods with dispersion span 0.10 eV, or 7% of r²SCAN+rVV10's value."}, {"quantity": "that top less the same reaction's on the clean face, each from its own reactants apart, in its own cell and at its own best site, which needn't be the same one", "eV": {"r²SCAN+rVV10": 4.77, "optB88-vdW": 3.78, "rev-vdW-DF2": 4.32}, "agreement": "The slab's 3 methods with dispersion agree on the sign, and span 0.99 eV, or 21% of r²SCAN+rVV10's value."}, {"quantity": "reaction energy with all the products on the surface, from the layer and the gas apart", "eV": {"r²SCAN+rVV10": 0.13, "optB88-vdW": 0.4, "rev-vdW-DF2": 0.53}, "agreement": "The slab's 3 methods with dispersion agree on the sign, and span 0.40 eV, or 308% of r²SCAN+rVV10's value."}], "states": [{"state": "the reaction's top", "energy_eV": 0.92, "lengths_Å": {"C179–H185": 1.56, "H185–Ru84": 1.69, "C179–Ru84": 2.34}, "height_of_its_Ru_above_the_undisturbed_layer's_highest_heavy_atom_Å": 0.2, "bonded_neighbours_Å": {"Ru84": "H185 1.69, C179 2.34, 9 Ru at 2.65 to 2.75", "C179": "H187 1.08, H186 1.08, C178 1.47, Ru84 2.34", "H185": "Ru84 1.69"}, "bader_charges_e": {"Ru84": 0.07, "C179": -0.15, "H185": -0.05}, "work_function_eV": 3.42, "dipole_e_Å": 1.5}, {"state": "the products on the surface", "energy_eV": 0.13, "lengths_Å": {"C179–H185": 3.16, "H185–Ru84": 1.87, "C179–Ru84": 2.26}, "height_of_its_Ru_above_the_undisturbed_layer's_highest_heavy_atom_Å": -0.2, "bonded_neighbours_Å": {"Ru84": "H185 1.87, C179 2.26, 9 Ru at 2.64 to 2.73", "C179": "H187 1.13, H186 1.14, C178 1.46, Ru84 2.26, Ru85 2.34, Ru89 2.43", "H185": "Ru84 1.87, Ru79 1.88, Ru83 1.89"}, "bader_charges_e": {"Ru84": 0.15, "C179": -0.28, "H185": -0.28}, "work_function_eV": 3.58, "dipole_e_Å": 1.36}], "positions_Å": {"the reaction's top": "Ru84 2.71 3.10 12.40; Ru176 3.29 2.74 18.02; C177 3.86 1.58 16.24; C178 3.65 2.93 15.77; C179 2.64 3.22 14.74; C180 4.37 3.95 16.45; C181 4.18 5.38 16.09; C182 5.27 3.50 17.49; H183 3.16 0.86 15.84; H184 4.87 1.20 16.36; H185 3.75 3.52 13.67; H186 1.93 2.41 14.69; H187 2.14 4.17 14.88; H188 4.79 5.60 15.20; H189 4.49 6.06 16.89; H190 3.15 5.61 15.80; H191 5.69 4.27 18.13; H192 5.93 2.66 17.31; C193 1.46 2.20 18.15; O194 0.39 1.83 18.38; C195 2.99 4.19 19.23; O196 2.85 5.08 19.94; C197 3.99 1.44 19.21; O198 4.47 0.64 19.89"}, "notes_on_the_results": {"doubts": ["Its saddle wasn't followed down to the reactants and the products.", "The search moved inhibitors by up to 2.3 Å across the face, and the energies include that. No barrier to those moves was calculated, so the layer may block more than this shows."]}}, {"sort": "an attack at a lone pair of the inhibitor's O", "equation": "[C₆H₁₅O₃Si]* + Ru(dmbd)(CO)₃ → [C₆H₁₅O₃Si]Ru(dmbd)(CO)₂* + CO", "outcome": "DFT converged a saddle, which in the learned potential leads from the whole precursor to the products. On the way in between the inhibitors, the potential found no hump that lay above both its own top of the reaction and a level 1.1 eV under the gas.", "values": [{"quantity": "energy of the saddle, from the layer and the gas apart", "eV": {"r²SCAN+rVV10": 1.21, "optB88-vdW": 0.97, "rev-vdW-DF2": 1.29}, "agreement": "The slab's 3 methods with dispersion agree on the sign, and span 0.32 eV, or 26% of r²SCAN+rVV10's value."}, {"quantity": "barrier, from the bound precursor to the saddle", "eV": {"r²SCAN+rVV10": 1.77, "optB88-vdW": 1.64, "rev-vdW-DF2": 1.71}, "agreement": "The slab's 3 methods with dispersion span 0.13 eV, or 7% of r²SCAN+rVV10's value."}, {"quantity": "reaction energy with all the products on the surface, from the layer and the gas apart", "eV": {"r²SCAN+rVV10": 1.04, "optB88-vdW": 0.8, "rev-vdW-DF2": 1.14}, "agreement": "The slab's 3 methods with dispersion agree on the sign, and span 0.34 eV, or 33% of r²SCAN+rVV10's value."}, {"quantity": "reaction energy with its last product in the gas, from the layer and the gas apart", "eV": {"r²SCAN+rVV10": 1.22, "optB88-vdW": 1.03, "rev-vdW-DF2": 1.31}, "agreement": "The slab's 3 methods with dispersion agree on the sign, and span 0.28 eV, or 23% of r²SCAN+rVV10's value."}], "states": [{"state": "the reaction's top", "energy_eV": 1.21, "lengths_Å": {"Ru176–O137": 2.97, "Ru176–C193": 3.02}, "height_of_its_Ru_above_the_undisturbed_layer's_highest_heavy_atom_Å": 1.5, "bonded_neighbours_Å": {"O137": "C136 1.43, Si126 1.68", "Ru176": "C195 1.87, C197 1.87, C182 2.09, C180 2.21, C177 2.24, C178 2.28", "C193": "O194 1.13"}, "bader_charges_e": {"O137": -1.39, "Ru176": 0.81, "C193": 1.14}, "work_function_eV": 2.72, "dipole_e_Å": 2.11}, {"state": "the products on the surface", "energy_eV": 1.04, "lengths_Å": {"Ru176–O137": 2.39, "Ru176–C193": 4.56}, "height_of_its_Ru_above_the_undisturbed_layer's_highest_heavy_atom_Å": 1.0, "bonded_neighbours_Å": {"O137": "C136 1.44, Si126 1.70, Ru176 2.39", "Ru176": "C195 1.88, C197 1.88, C182 2.10, C180 2.21, C177 2.21, C178 2.27, O137 2.39", "C193": "O194 1.13"}, "bader_charges_e": {"O137": -1.37, "Ru176": 0.86, "C193": 1.2}, "work_function_eV": 2.83, "dipole_e_Å": 2.02}, {"state": "the surface without what leaves", "energy_eV": 1.22, "lengths_Å": {"Ru176–O137": 2.51}, "height_of_its_Ru_above_the_undisturbed_layer's_highest_heavy_atom_Å": 1.0, "bonded_neighbours_Å": {"O137": "C136 1.44, Si126 1.70", "Ru176": "C195 1.87, C197 1.87, C182 2.09, C180 2.20, C177 2.23, C178 2.27"}, "bader_charges_e": {"O137": -1.38, "Ru176": 0.84}, "work_function_eV": 2.8, "dipole_e_Å": 2.04}]}], "rates": {"celsius": [150, 250, 350], "gas_pressure_Pa": 10, "log10_collisions_with_a_site_per_second": [4.2, 4.1, 4.1], "the_whole_molecule": {"vibrations": "estimated", "entropy_of_adsorption_J_per_mol_K_at_250_C_and_1_bar": -201, "desorption": {"log10_rate_constant_per_second": {"r²SCAN+rVV10": ["at once", "at once", "at once"], "rev-vdW-DF2": ["at once", "at once", "at once"], "optB88-vdW": [11.8, "at once", "at once"]}}, "log10_share_of_sites_taken_if_it_did_not_react": {"r²SCAN+rVV10": [-8.9, -9.9, -10.7], "rev-vdW-DF2": [-10.6, -11.4, -11.9], "optB88-vdW": [-7.6, -8.9, -9.8], "spread": [3.0, 2.5, 2.1]}}, "reactions": [{"equation": "Ru(dmbd)(CO)₃ → Ru(dmbd)(CO)₂* + CO*"}, {"equation": "Ru(dmbd)(CO)₃ → C₉H₉O₃Ru* + H*, by C–H scission", "note": "By r²SCAN+rVV10 at 150 °C its H could return within a second, so its rate holds only if that H is carried off.", "vibrations": "estimated", "over_its_transition_state_from_the_bound_molecule": {"log10_prefactor_per_second_at_250_C": 11.6, "arrhenius_activation_energy_eV_at_250_C": {"r²SCAN+rVV10": 1.29, "rev-vdW-DF2": 1.36, "optB88-vdW": 1.39}, "log10_rate_constant_per_second": {"r²SCAN+rVV10": [-3.7, -0.8, 1.2], "rev-vdW-DF2": [-4.6, -1.5, 0.6], "optB88-vdW": [-4.9, -1.7, 0.4], "spread": [1.2, 0.9, 0.8]}}, "log10_reverse_rate_constant_per_second": {"r²SCAN+rVV10": [4.1, 5.8, 6.9], "rev-vdW-DF2": [6.2, 7.5, 8.4], "optB88-vdW": [7.3, 8.4, 9.2], "spread": [3.2, 2.6, 2.3]}, "log10_chance_that_a_colliding_molecule_reacts_before_it_leaves": {"r²SCAN+rVV10": [-16.8, -14.9, -13.6], "rev-vdW-DF2": [-19.4, -17.1, -15.4], "optB88-vdW": [-16.7, -14.8, -13.5], "spread": [2.7, 2.3, 1.9]}, "log10_rate_per_site_per_second_if_it_were_the_only_reaction": {"r²SCAN+rVV10": [-12.6, -10.8, -9.5], "rev-vdW-DF2": [-15.2, -12.9, -11.3], "optB88-vdW": [-12.5, -10.7, -9.4], "spread": [2.7, 2.2, 1.9]}}, {"equation": "[C₆H₁₅O₃Si]* + Ru(dmbd)(CO)₃ → [C₆H₁₅O₃Si]Ru(dmbd)(CO)₂* + CO, where the inhibitor's group is in square brackets", "vibrations": "estimated", "over_its_transition_state_from_the_bound_molecule": {"log10_prefactor_per_second_at_250_C": 12.9, "log10_rate_constant_per_second": {"r²SCAN+rVV10": [-7.4, -3.5, -0.9], "rev-vdW-DF2": [-6.6, -2.9, -0.4], "optB88-vdW": [-5.7, -2.2, 0.2], "spread": [1.7, 1.3, 1.1]}}, "log10_rate_per_site_per_second_if_it_were_the_only_reaction": {"r²SCAN+rVV10": [-16.2, -13.4, -11.5], "rev-vdW-DF2": [-17.2, -14.3, -12.2], "optB88-vdW": [-13.3, -11.1, -9.6], "spread": [3.9, 3.2, 2.6]}}]}}, "on_the_layer_with_one_molecule_missing": {"the_layer_alone": {"room_above_the_roomiest_site_Å": 4.0, "work_function_eV": 3.21, "dipole_e_Å": 1.7}, "binding": {"notes_on_the_results": {"doubts": ["No sound bound state of the whole precursor was found, but a pose reacted as DFT relaxed it."]}}, "reactions": [{"sort": "scission of its Ru–CO bond", "equation": "Ru(dmbd)(CO)₃ → Ru(dmbd)(CO)₂* + CO*"}, {"sort": "the reaction of a pose as DFT relaxed it", "equation": "Ru(dmbd)(CO)₃ → its products* (Ru–C parted)", "outcome": "A pose that the learned potential had reached from the gas, with springs keeping the precursor whole, reacted as DFT relaxed it. No barrier before that pose was searched for.", "values": [{"quantity": "reaction energy with all the products on the surface, from the layer and the gas apart", "eV": {"r²SCAN+rVV10": -4.55, "optB88-vdW": -3.87, "rev-vdW-DF2": -3.92}, "agreement": "The slab's 3 methods with dispersion agree on the sign, and span 0.68 eV, or 15% of r²SCAN+rVV10's value."}], "states": [{"state": "the products on the surface", "energy_eV": -4.55, "height_of_its_Ru_above_the_undisturbed_layer's_highest_heavy_atom_Å": -3.0, "bonded_neighbours_Å": {"Ru151": "C172 1.98, C170 2.04, C152 2.16, C157 2.17, C153 2.17, C155 2.21, Ru91 2.61, Ru92 2.84, Ru96 2.90"}, "bader_charges_e": {"Ru151": 0.62}, "work_function_eV": 3.34, "dipole_e_Å": 1.56}]}], "not_searched": ["No further reaction was searched, since in the learned potential the precursor reacts freely with the face itself."], "rates": {"celsius": [150, 250, 350], "gas_pressure_Pa": 10, "log10_collisions_with_a_site_per_second": [4.2, 4.1, 4.1], "reactions": [{"equation": "Ru(dmbd)(CO)₃ → Ru(dmbd)(CO)₂* + CO*"}, {"equation": "Ru(dmbd)(CO)₃ → its products* (Ru–C parted)", "note": "No barrier was found on the path to its product, so its rate is an upper limit.", "vibrations": "estimated", "log10_chance_that_a_colliding_molecule_reacts_before_it_leaves": {"r²SCAN+rVV10": [0.0, 0.0, 0.0], "rev-vdW-DF2": [0.0, 0.0, 0.0], "optB88-vdW": [0.0, 0.0, 0.0], "spread": [0.0, 0.0, 0.0]}, "log10_rate_per_site_per_second_if_it_were_the_only_reaction": {"r²SCAN+rVV10": [4.2, 4.1, 4.1], "rev-vdW-DF2": [4.2, 4.1, 4.1], "optB88-vdW": [4.2, 4.1, 4.1], "spread": [0.0, 0.0, 0.0]}}]}}, "run_times": ["annealing of the layer with the learned potential PET-MAD and D3(BJ), 2 runs (150 to 175 atoms): 318 to 450 s each on 16 vCPUs (AMD EPYC, Intel Xeon).", "search for the precursor's poses on the layer with the learned potential PET-MAD and D3(BJ), 2 runs (173 to 198 atoms): 1,097 to 1,359 s each on 16 vCPUs (AMD EPYC).", "search for the precursor's reaction in the layer with the learned potential PET-MAD and D3(BJ), 4 runs (173 to 198 atoms): 3,636 to 6,937 s each on 16 vCPUs (AMD EPYC).", "r²SCAN+rVV10 relaxation of a molecule in the DFT code, with the learned potential PET-MAD choosing the steps (23 atoms): 43 s on 16 vCPUs (AMD EPYC).", "r²SCAN+rVV10 single point of a molecule in the DFT code, with a search for lower electronic states (23 atoms): 45 s on 16 vCPUs (AMD EPYC).", "r²SCAN+rVV10 relaxation, with the learned potential PET-MAD choosing the steps, 15 runs (150 to 198 atoms): 123 to 2,978 s each on 16 vCPUs (AMD EPYC, Intel Xeon).", "anneals by molecular dynamics, and relaxations with a learned potential, and not DFT, 6 runs (173 to 198 atoms): 132 to 213 s each on one shared H100.", "r²SCAN+rVV10 single point, with a search for lower electronic states, 13 runs (150 to 198 atoms): 1,830 to 5,979 s each on 16 vCPUs (AMD EPYC, Intel Xeon).", "r²SCAN+rVV10 search for a saddle in the DFT code, with the learned potential PET-MAD choosing the steps, 6 runs (173 to 198 atoms): 839 to 3,297 s each on 16 vCPUs (AMD EPYC, Intel Xeon).", "r²SCAN+rVV10 held relaxation, with the learned potential PET-MAD choosing the steps (198 atoms): 851 s on 16 vCPUs (Intel Xeon).", "a run of the DFT code that needed more memory (198 atoms): 1,108 s on 16 vCPUs (Intel Xeon).", "r²SCAN+rVV10 single point, with a search for lower electronic states (198 atoms): 1,870 s on 32 vCPUs (Intel Xeon).", "r²SCAN+rVV10 relaxation of a molecule in the DFT code, with the learned potential PET-MAD choosing the steps (2 atoms): 14 s on 8 vCPUs (AMD EPYC).", "r²SCAN+rVV10 single point of a molecule in the DFT code, with a search for lower electronic states (2 atoms): 18 s on 8 vCPUs (AMD EPYC).", "rev-vdW-DF2 single point, with a search for lower electronic states, 14 runs (150 to 198 atoms): 602 to 2,316 s each on 16 vCPUs (AMD EPYC, Intel Xeon).", "optB88-vdW single point, with a search for lower electronic states, 14 runs (150 to 198 atoms): 636 to 3,819 s each on 16 vCPUs (AMD EPYC, Intel Xeon).", "rev-vdW-DF2 single point of a molecule in the DFT code, with a search for lower electronic states (23 atoms): 19 s on 16 vCPUs (AMD EPYC).", "optB88-vdW single point of a molecule in the DFT code, with a search for lower electronic states (23 atoms): 19 s on 16 vCPUs (AMD EPYC).", "rev-vdW-DF2 single point of a molecule in the DFT code, with a search for lower electronic states (2 atoms): 12 s on 8 vCPUs (AMD EPYC).", "optB88-vdW single point of a molecule in the DFT code, with a search for lower electronic states (2 atoms): 10 s on 8 vCPUs (AMD EPYC)."]}